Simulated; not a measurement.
{"formula": "RbGaCr2O8", "space_group": "C2/m", "property": "point defect", "of": {"defect": "Rb vacancy"}, "method": {"name": "r²SCAN supercell at one k-point, searched from several starting structures in PBEsol, corrected for its size, and set against HSE06's band edges", "program": "VASP 6.6.1, with our DFT code for the band edges and the permittivity, and pydefect 0.10.1 for the correction", "known_error": "This sort of defect wasn't checked systematically, but donors' levels deeper than 0.1 eV were 0.4 eV from measured ones on average, and anion vacancies' 0.6 eV, and localised holes were up to 0.8 eV too deep; formation energies were 0.5 eV off for Schottky and Frenkel pairs, nearly all in halides, and a like calculation of neutral oxygen vacancies was 0.8 eV off."}, "notes": ["Charges from +3 to −1 were calculated, in a supercell of 48 atoms whose images lie 9.7 Å apart. There, at one mean-value k-point, away from Γ, VASP relaxed 16 defect structures with PBEsol, and then, with r²SCAN, the best at each charge that the defect held. A relaxation stops, often at its first step in the second functional, once it is predicted to gain under 4 meV more in the first or 8 meV in the second, and that gain is counted. One that runs out of steps may have up to 50 meV left. The size correction (after Kumagai and Oba) uses a static permittivity of 5.4 to 9.1 by axis.", "The remaining notes are on the crystal's structure and ground state.", "In a chromate or an alkali metal's vanadate, the gap in r²SCAN can be too wide, as four were by 15 to 23% in our tests."], "caution": "Some of these results are doubtful; see the notes after them.", "values": {"host_band_gap_eV": 3.76, "stable_charges": [2, 1, 0, -1], "transition_levels": [{"charges": "+2/+1", "above_valence_band_eV": 0.27, "below_conduction_band_eV": 3.49}, {"charges": "+1/0", "above_valence_band_eV": null, "below_conduction_band_eV": null}, {"charges": "0/-1", "above_valence_band_eV": 1.09, "below_conduction_band_eV": 2.67, "kind": "hole localised at the defect"}], "formation_energy_with_fermi_level_at_valence_band_top_eV": {"+2": 1.43, "+1": 1.7, "0": 2.54, "-1": 3.64}, "formation_energy_with_fermi_level_in_mid_gap_eV": 1.76, "growth_for_these_energies": {"chemical_potentials_from_elements_at_0_K_eV": {"Rb": -3.66}, "in_equilibrium_with": ["solid Ga₂O₃ from the Materials Project", "solid Rb₂Cr₂O₇ from the Materials Project", "solid RbCr₃O₈ from the Materials Project"]}, "unpaired_electrons": {"+2": 1, "+1": 0, "0": 1, "-1": 0}, "capture_of_a_carrier": {"charge_before": 0, "captures": "electron", "zero_phonon_line_eV": 2.67, "relaxation_energy_eV": 0.89, "mean_phonon_energy_meV": 67, "huang_rhys_factor": 13.4, "classical_barrier_to_nonradiative_capture_eV": 0.88, "emission_peak_if_radiative_eV": 1.78, "emission_width_at_300_K_eV": 0.62}}, "structure": {"cell": {"a": 8.59, "b": 5.442, "c": 8.035, "beta": 95.94}, "sites": [["Rb", "2a", 0, 0, 0], ["Ga", "2c", 0, 0, 0.5], ["Cr", "4i", 0.3771, 0, 0.695], ["O", "4i", 0.2278, 0, 0.5518], ["O", "4i", 0.3231, 0, 0.8794], ["O", "8j", 0.0159, 0.2491, 0.327]], "relaxed_in": "r²SCAN", "starting_structure": "a calculated one from the Materials Cloud three-dimensional crystals database, as copied in the data set Massive Atomic Diversity"}, "ground_state": {"method": "r²SCAN", "program": "our DFT code", "energy_above_hull_meV_per_atom": 0, "magnetic_order": "none"}, "notes_on_the_results": {"notes": ["Aligned by the mean electrostatic potential, HSE06's valence-band top lies 0.67 eV below r²SCAN's, and its conduction-band bottom 0.44 eV above r²SCAN's, whose gap is 2.65 eV with the supercell's settings. Unless it is said below, a deep level stays put while those edges move, so its depth changes by that edge's shift.", "The level (+1/0) isn't settled, since if the localised hole comes out too deep, it comes out too near the valence band. The crossing (+1/−1) doesn't depend on that, and lies 0.97 eV above the valence-band top. At the level (0/−1) the hole is localised on a pair of O that were 2.81 Å apart. Its energy is taken from the orbital that it empties, in the distorted cell with that orbital filled, since r²SCAN would spread it out, and moves with the valence-band top from r²SCAN to HSE06.", "At a charge of −1, its 10 nearest O (at first 2.95 to 3.22 Å away) move about 0.05 Å outwards. At a charge of +1, one O atom nearby moves 1.2 Å towards the site, and then has 2 Cr at 1.79 to 1.88 Å and 1 Ga at 2.05 Å, while 3 other O atoms move 0.7 to 1.0 Å, and two O have formed a bond of 1.41 Å. At a charge of +2, with one unpaired electron and 84% of the atoms' spin on two O, one O atom nearby moves 1.3 Å towards the site, and then has 2 Cr at 1.82 Å and 1 Ga at 2.05 Å, while 3 other O atoms move 1.0 to 1.1 Å, and two O have formed a bond of 1.32 Å. At a charge of 0 the defect has the localised hole. It is shared by two O, which close from 2.81 to 2.42 Å and hold 38% and 27% of its orbital.", "By these energies the crystal can't form from O₂ at 1000 K and 1 bar (−1.10 eV for O), so the growth that needs the least of that gas is taken, whether or not it is the best.", "At a charge of 0 the defect can capture an electron from the conduction-band bottom, which frees 2.67 eV. The atoms then move, by 2.8 amu^½ Å in mass-weighted distance, and give 0.89 eV to phonons, so the emission peaks at 1.78 eV. Of that relaxation, 0.36 eV is the correction for the cell's size, mostly for the ions' polarisation beyond it. The motion and its forces are only those within the cell. By the forces that set off that motion, the phonons' mean energy is 67 meV, and so the Huang–Rhys factor is 13. That makes the band 0.57 eV wide at half its height in the cold, and 0.62 eV at 300 K. The two states' parabolas cross 0.88 eV up, which is the classical barrier to capture without light. Any error in HSE06's gap passes into these energies. Stiff modes rule the phonons' mean energy, so the Huang–Rhys factor is a lower bound. The electron is taken from its band's edge, though by this method it first traps itself in this crystal, by 0.55 eV, which would lower the zero-phonon line by as much. In our tests in GaN, this method's emission peaks were 0.15 to 0.9 eV too low.", "At a charge of 0 and −1 at least one starting structure didn't settle, or rearranged the whole cell, and is left out. That near the valence-band top, and at so high a charge, (+2/+1) may not lie in the gap at all, given the error of the correction for the cell's size.", "By this method a hole also traps itself in the perfect crystal, by 0.38 eV, so no more than the rest of its depth binds it to the defect.", "These numbers aren't settled, and are only for information. Counted from the valence-band top, the runs put the level (+1/0) at 0.84 eV.", "With the Fermi level less than 0.12 eV below the conduction-band bottom its energy is below zero, so it would form until it had pushed the Fermi level back.", "The level (+2/+1) lies inside r²SCAN's own valence band, and would leave the gap if it moved with that edge to HSE06's. By this method, the last hole at a charge of +2 is bound hardly more deeply, if at all, than one that traps itself in the perfect crystal, which gains 0.38 eV with its self-interaction avoided. So it may belong or pass to the host, and that charge may not be stable. The charge 0 is stable by only 0.13 eV, which is within this method's error, so it may not be stable at all. Only the nearest neighbours are listed, so longer bonds may be left out. In such a compound of Cr, HSE06's gap may be too wide as well as too narrow, and the levels' depths err with it. The edges' error also passes into the formation energies of charged states, and of those with a shallow or localised carrier."]}, "run_times": {"this_property": ["Our DFT code, r²SCAN single point (12 atoms, 48 k-points): 9 s on 4 vCPUs (Intel Xeon).", "Our DFT code, HSE06 single point with band energies (12 atoms, 63 k-points, bands at 5 k-points): 86 s on 16 vCPUs (AMD EPYC).", "Our DFT code, r²SCAN single point with band energies (12 atoms, 108 k-points, bands at 4 k-points): 12 s on 4 vCPUs (Intel Xeon).", "Our DFT code, r²SCAN DFPT Γ-point phonons, permittivity and Born charges with their ground state (12 atoms, 96 k-points, further k-points of its own for the field's response): 29 s on 16 vCPUs (AMD EPYC).", "pydefect, finite-size charge corrections, 26 runs: 1 to 3 s each on 4 vCPUs (AMD EPYC), summing to 56 s.", "Its runs, timed or not, include those on the perfect crystal, and any on an element, but not those behind its hull of competing phases."]}}